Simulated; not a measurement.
{"formula": "Cu5Au6Sb", "space_group": "P2/m", "property": "orbital make-up of the electronic states", "method": {"name": "r²SCAN, with Löwdin's projections of the states", "program": "our DFT code", "known_error": "In our tests on 61 crystals, our DFT code and VASP agreed within 0.05 eV on a centre and 1 point on a share nine times in ten, but another choice of orbitals often changes a share by 10 to 60% of itself, and typically moves a centre by 0.1 eV, or by 0.3 for an early metal's d and 0.7 for a metal's p."}, "notes": ["Our DFT code projects the states on free atoms' orbitals, made orthogonal by Löwdin's method, and our own script averages over energy, so counts and shares are approximate.", "A shell's centre is the mean energy of the middle 80% of its filled states, over all its element's atoms, and its marks are the means around their 10% and 90% points. Its count includes its share of the bonds, so a formally empty shell has one too.", "Energies are from the Fermi level, and states are counted down to −12 eV, or −17 for Sb 5s and Sb 5p. A shell may have gaps between its marks, so its centre is a mean and needn't be a level. Weight in a distant band can pull a mark far out, and the centre too.", "Densities of states are of both spins, and are converged to about 5%, except beside narrow peaks and in dips. Those at the Fermi level are averaged over about 0.1 eV, so beside a steep edge they take in its tail.", "These states are calculated without spin–orbit coupling, which would split Au 5d and Sb 5p."], "caution": "Some of these results are doubtful; see the notes after them.", "structure": {"cell": {"a": 4.175, "b": 7.151, "c": 6.569, "beta": 106.21}, "sites": [["Cu", "1a", 0, 0, 0], ["Cu", "2m", 0.3237, 0, 0.663], ["Cu", "2n", 0.323, 0.5, 0.6534], ["Au", "2j", 0.5, 0.2212, 0], ["Au", "4o", 0.1783, 0.2397, 0.3442], ["Sb", "1b", 0, 0.5, 0]], "relaxed_in": "r²SCAN", "starting_structure": "a calculated one from the Alexandria database"}, "values": {"filled_shells": {"Cu 3d": {"electrons_per_atom": 9.8, "centre_eV": -2.49, "lower_mark_eV": -4.4, "upper_mark_eV": -1.8}, "Au 5d": {"electrons_per_atom": 9.7, "centre_eV": -4.83, "lower_mark_eV": -6.4, "upper_mark_eV": -2.5}, "Sb 5s": {"electrons_per_atom": 1.8, "centre_eV": -9.65, "lower_mark_eV": -11.8, "upper_mark_eV": -2.0}, "Sb 5p": {"electrons_per_atom": 3.7, "centre_eV": -4.39, "lower_mark_eV": -7.6, "upper_mark_eV": -0.6}}, "states_at_the_fermi_level_per_eV_per_atom": 0.28, "mean_states_per_eV_per_atom_in_ranges_from_the_fermi_level": {"−1.5 to 0 eV": 0.38, "−0.3 to 0 eV": 0.31, "0 to 0.3 eV": 0.27, "0 to 1.5 eV": 0.25}, "shares_at_the_fermi_level_percent": {"Cu 3d": 15, "Au 5d": 15, "Sb 5p": 15, "Sb 5s": 2, "the rest": 52}, "states_at_the_fermi_level_per_eV_per_atom_of_its_element": {"Cu 3d": 0.1, "Au 5d": 0.085, "Sb 5s": 0.062, "Sb 5p": 0.51}}, "ground_state": {"method": "r²SCAN", "program": "our DFT code", "energy_above_hull_meV_per_atom": 72, "magnetic_order": "none"}, "notes_on_the_results": {"notes": ["Within 1.5 eV of the Fermi level the density of states, per eV and atom and averaged over about 0.1 eV, is highest (0.59) at the lower end of that range. Within 1.5 eV of the Fermi level it is lowest (0.23) at +1.05 eV.", "The rest of the states lies in shells that aren't named, such as most elements' outer s, or in no orbital, as between the atoms. At the Fermi level it is so large that the named shells are a poor description. Most metals' empty p shells aren't projected on, so their neighbours' counts and shares take in part of that weight."]}, "run_times": {"this_property": ["Our DFT code, r²SCAN single point with density of states (12 atoms, 270 k-points, 1,584-point k-mesh for the density of states): 95 s on 16 vCPUs (Intel Xeon)."]}}